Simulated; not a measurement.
{"fragment": "CHCHCHCHCCCHCH", "formula": "C8H6", "face": "IrSi(011)", "about": "Part of a network of reactions for the thermal atomic layer deposition of IrSi on itself. The slab was cut from the crystal at rev-vdW-DF2's lattice (a = 5.556, b = 3.295, c = 6.265 Å), and is 7.4 Å thick, with its lowest 50% of atoms held and Si outermost. In rev-vdW-DF2 it had the lowest surface energy, by only 1 to 3%, of 38 endings of 9 low-index faces that aren't polar, each in its smallest cell, at chemical potentials midway between those of the film's equilibria with its two neighbouring solids. In rev-vdW-DF2's tests of this slab with Cl, CO and an adatom, a finer k-mesh than the energies' moved an energy of adsorption by up to 0.03 eV (1.6%), and more held layers by 0.07 eV (4.1%), where the percentages are of those energies' mean size.", "method": "Plane-wave PAW DFT. rev-vdW-DF2 made the structures and vibrations, from starts that learned potentials proposed, and r²SCAN+rVV10, optB88-vdW and RPBE are single points on those structures. optB88-vdW is close kin to rev-vdW-DF2, so their agreement shows little, and RPBE has no dispersion, so it binds large fragments too weakly. A star marks what is adsorbed. Each fragment is alone in its cell on a clean face, where a film that grows is crowded and rough. Energies are electronic, with no zero-point energy unless they say so. The slab is Ir48Si48, with its lowest 48 atoms held, in a cell of 1.57 nm² by 25 Å, with a dipole correction. Its k-mesh is 2×2 shifted for structures and 2×2 shifted for energies, which are extrapolated from a Gaussian smearing of 0.2 eV. Each energy had a search for lower electronic states. rev-vdW-DF2's also tested for a magnet, and the other methods have spin only where it found one. Free molecules and solids were relaxed in rev-vdW-DF2 too, in cells and meshes of their own, and each method has one cutoff for them and the slab. Atoms count as bonded within 1.22 times the sum of their covalent radii plus 0.1 Å, and hollows of different stacking aren't told apart. Wavenumbers are with the slab held still, so by the reduced mass the stretch of a bond to one of its atoms is too low, by up to about half where that atom is much the lighter.", "search": "The learned potential PET-MAD relaxed 112 starts, which were made by docking it at random sites. It then tried 96 changes to the lowest. Another learned potential relaxed 144 more starts. DFT relaxed 6 of the proposed structures. Its state came from none of those searches' starts, but from a second search or a saddle's descent.", "known_errors": ["Against 9 binding energies of H, O and small molecules on Ru, Rh and Ir, derived from measurements, the mean absolute error was 0.33 eV (29% of the mean size) in rev-vdW-DF2, 0.49 (43%) in r²SCAN+rVV10, 0.33 (29%) in optB88-vdW and 0.29 (25%) in RPBE. In rev-vdW-DF2, all of them were too strong. RPBE's error is mostly that of NH₃ and two alkanes, which it binds too weakly or not at all. In rev-vdW-DF2, 7 differences between them of over 0.2 eV (0.61 on average) were 25% off, and 100% had the right sign. So rev-vdW-DF2 missed our pass mark (0.2 eV and 25%, with differences under 50% off and 85% right in sign). Trends between faces are barely tested. No measured case had a halogen, a precursor or a large ligand, or was on Mo or a compound.", "A random 75 early fragments were searched again, about three times as hard and from another seed. In rev-vdW-DF2 that found a state over 0.1 eV lower (3% of a mean formation energy) in 6 of them, by at most 0.8 eV. The larger ones among them had had about 50 to 65 starts on PET-MAD, where later ones have 112."], "first_starts_that_became_something_else_on_PET-MAD": {"cyclo[CCCHCHCHCHCHCH]*": 2, "cyclo[C(CCHCH)CHCHCHCH]*": 2, "cyclo[C(CHCH)CCHCHCHCH]*": 2, "cyclo[CCCHCH(CHCH)CHCH]*": 2, "others": 6}, "formation_energy_eV": {"reaction": "8 CH4(g) → CHCHCHCHCCCHCH* + 13 H2(g)", "rev-vdW-DF2": 9.21, "r²SCAN+rVV10": 10.03, "optB88-vdW": 9.35, "RPBE": 11.75, "range": "2.54 eV, 25% of their mean size (0.82 eV without RPBE)", "signs": "agree"}, "in_rev-vdW-DF2": {"bonded": "C to 1 Si (×2); C to 1 Ir and 1 Si (×2); C to 1 Ir", "bonds_to_the_slab_Å": {"C1–Si(s)": [1.87], "C5–Si(s)": [1.96], "C5–Ir(s)": [2.15], "C6–Ir(s)": [2.16], "C9–Si(s)": [1.96], "C13–Si(s)": [1.86], "C13–Ir(s)": [2.33]}, "own_bonds_Å": {"C1–C3": 1.35, "C3–C5": 1.49, "C5–C6": 1.49, "C6–C7": 1.37, "C7–C9": 1.49, "C9–C11": 1.5, "C11–C13": 1.4}, "bader_charge_e": -2.67, "bader_charges_e": {"C1": -0.71, "C3": -0.03, "C5": -0.66, "C6": -0.15, "C7": -0.02, "C9": -0.52, "C11": -0.05, "C13": -0.75}, "work_function_eV": {"clean": 4.95, "with_it": 4.55}, "d_band_centre_of_the_bonded_atoms_when_clean_eV": -2.12, "largest_move_of_a_slab_atom_Å": 0.4, "poses_and_their_eV_above_it_on_the_structures_mesh": [["C to 1 Si (×2); C to 1 Ir and 1 Si (×2); C to 1 Ir", 0.0], ["C to 1 Si (×2); C to 1 Ir (×2); C to 1 Ir and 1 Si (×2)", 0.14], ["C to 1 Si (×2); C to 1 Ir and 1 Si (×2); C to 2 Ir; C to 1 Ir", 0.15], ["C to 1 Si (×3); C to 2 Ir; C to 1 Ir", 0.17], ["C to 1 Si (×2); C to 1 Ir and 1 Si (×2); C to 1 Ir", 0.19], ["C to 1 Ir and 1 Si (×3); C to 1 Si (×2); C to 1 Ir", 0.43]], "structure_Å": "C1 0.00 0.00 1.95; H2 -0.69 -0.05 2.79; C3 1.30 0.32 2.16; H4 1.65 0.50 3.19; C5 2.33 0.47 1.10; C6 3.46 -0.49 1.08; C7 3.70 -1.35 2.12; H8 3.21 -1.16 3.09; C9 4.38 -2.66 2.00; H10 3.99 -3.37 2.74; C11 5.87 -2.84 1.92; H12 6.23 -3.74 2.43; C13 6.84 -2.01 1.35; H14 7.88 -2.26 1.61; Si(s) -0.49 -0.32 0.17; Ir(s) 1.72 -0.16 -0.86; Si(s) 2.06 2.15 0.11; Ir(s) 4.34 -1.00 -0.82; Si(s) 4.11 -3.28 0.17; Ir(s) 6.41 -3.04 -0.68; Si(s) 6.64 -0.65 0.09"}, "run_times": ["a search for a fragment's poses with the learned potential PET-MAD (110 atoms): 1,061 s on 16 vCPUs (Intel Xeon).", "relaxations with a learned potential, and not DFT (110 atoms): 25 s on one shared H100.", "rev-vdW-DF2 relaxation of a slab, 7 runs (96 to 110 atoms): 55 to 444 s each on 16 vCPUs (AMD EPYC, Intel Xeon).", "rev-vdW-DF2 single point on a slab, with a search for lower electronic states, 3 runs (96 to 110 atoms): 29 to 744 s each on 16 vCPUs (AMD EPYC, Intel Xeon).", "r²SCAN+rVV10 single point on a slab, with a search for lower electronic states, 2 runs (96 to 110 atoms): 116 to 165 s each on 16 vCPUs (AMD EPYC).", "optB88-vdW single point on a slab, with a search for lower electronic states, 2 runs (96 to 110 atoms): 31 to 67 s each on 16 vCPUs (AMD EPYC).", "RPBE single point on a slab, with a search for lower electronic states, 2 runs (96 to 110 atoms): 21 to 33 s each on 16 vCPUs (AMD EPYC).", "rev-vdW-DF2 force constants of an adsorbate by finite differences in the DFT code, 3 runs (110 atoms): 452 to 695 s each on 16 vCPUs (AMD EPYC)."]}